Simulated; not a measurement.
{"material": "amorphous SiO₂/largely crystalline HfO₂ with an oxide layer of 50% P and 50% Y", "family": "dipole layers between amorphous silica and largely crystalline hafnia", "design": {"dopant": "P", "codopant": "Y", "share": 50}, "added_cations_1e14_per_cm2": {"P": 3.63, "Y": 3.63}, "method": "Learned potentials made this structure. NEP89 quenched the two films, and PET-MAD relaxed them, and then, with every mass set to 25 u, melted the middle of the stack at 5000 K, held it at 3200 K for 4.5 ps, cooled it to 1400 K in 9 ps and then to 100 K, and relaxed it. r²SCAN at 500 eV (PAW, Γ point, dipole correction) then relaxed it for up to 12 steps, towards 0.12 eV/Å. Atoms tagged 0 stayed where the potentials put them, and those tagged 2 moved as one body. A threshold shift is the vacuum step of a blank, which is the same stack with a layer of HfO₂, less this stack's. In trials with P alone, no chain of bonds joined the silica to the hafnia in 3 of 16 cells. The shift of such a cell is that of two separate faces with the oxide between them, and not of a bonded gate stack.", "check_against_measurements": "This method missed its check: for six elements, differences between mean shifts were 0.32 V off, where 0.25 was allowed and predicting no change gives 0.44. That supports a large change's direction, and not its size. The other quantities are unchecked. No measured shift was compared for P. Measured with Y alone, in other stacks: −0.14 V for 0.1 nm of its oxide, and −0.22 V for 0.7 nm (Zheng et al., IEEE Transactions on Electron Devices, 2022).", "limits": "There is no silicon channel, gate metal or fixed charge, and the layer was put at the interface by hand. The potentials have no explicit long-range electrostatics. PET-MAD's energies favour large dipoles more than r²SCAN's do, so it probably exaggerates differences between layers. The slab's free faces can set its gap.", "note": "This is one small glass. Its step scatters by about 0.8 V from glass to glass, so only the mean of many is a prediction. A state's shares are as the DFT code divides it among the atoms, and another division would give other shares.", "caution": "Some of these results are doubtful; see the notes after them.", "zero_of_the_shifts": "The blank only adds HfO₂ to HfO₂, which should shift nothing, yet its vacuum step lies 0.26 ± 0.05 V from that of the stack with no layer, for an unknown cause. So the zero of these shifts is unsure by about that much, and those from the blank were mostly more negative than the measured ones.", "threshold_shift_of_all_cells_V": {"mean": -0.352, "standard_error": 0.103, "cells": 126, "mean_from_the_stack_with_no_layer": -0.091}, "r2SCAN": {"vacuum_step_hafnia_less_silica_eV": -0.812, "slab_gap_eV": 4.547, "highest_filled_state_shares": {"Si": 0.0, "O": 0.95, "Hf": 0.05, "Y": 0.0, "P": 0.0}, "lowest_empty_state_shares": {"Si": 0.0, "O": 0.4, "Hf": 0.59, "Y": 0.0, "P": 0.0}, "threshold_shift_V": -0.607, "largest_force_left_eV_per_angstrom": 0.098, "dopants": {"P": {"effective_coordination_number": 3.94, "oxygen_bond_angstrom": 1.537, "share_of_its_oxygens_on_Si": 0.13, "share_of_its_oxygens_on_Hf": 0.33}, "Y": {"effective_coordination_number": 4.89, "oxygen_bond_angstrom": 2.214, "share_of_its_oxygens_on_Si": 0.21, "share_of_its_oxygens_on_Hf": 0.42}}, "Si_O_Si_bridges": 45, "oxygens_on_one_Si": 6, "O_O_bonds": 0}, "structure_from_the_learned_potentials": {"cell_angstrom": [10.5, 10.5, 30.0], "elements": "Si O O Si Si Si Si O O Si Si O Si O O O O O O Si O O Si O O O O Si O Si O Si O O O O O O Si O O O Si O Si O Si Si O Si O Si Si O O Si O O O O O O O Si O Si O O O O O O O O O Hf Hf Hf O O O Hf O Hf O Hf O Hf Hf Hf O O O Hf O O Hf Hf O O Hf Hf O O O Hf O O Hf O O Hf O O O O O Hf Hf O O Hf O O Hf O O Hf Hf O O O O O O O O O O O Hf O O O Y O P O O O O P O O O Y O O O Y O O Y P O O P O", "tags": "000110000011010101110110011001011111011101001111100011011110010010101010121212222212222122112112112121211122111211212122112212222111211211211122111111111111111111111111", "positions_angstrom": [[0.76, 0.581, 6.016], [4.452, 4.374, 8.181], [8.65, 3.185, 6.905], [4.851, 4.647, 11.766], [9.571, 3.747, 10.647], [4.683, 7.5, 6.715], [5.706, 1.906, 6.108], [0.191, 9.733, 6.722], [2.17, 0.05, 5.363], [8.631, 1.666, 6.315], [6.757, 7.152, 11.009], [5.661, 5.966, 11.333], [9.533, 9.768, 7.865], [1.397, 3.795, 13.319], [4.379, 6.017, 6.102], [0.186, 2.604, 11.203], [1.183, 1.844, 6.941], [1.487, 8.393, 8.932], [8.137, 2.977, 10.891], [1.549, 10.27, 14.205], [5.341, 3.475, 5.843], [5.715, 10.226, 9.487], [7.117, 2.414, 12.014], [3.704, 10.429, 7.618], [3.813, 7.754, 8.071], [4.282, 10.456, 11.706], [9.838, 4.971, 11.595], [9.352, 4.511, 7.508], [2.787, 3.875, 6.205], [2.372, 5.166, 13.471], [4.206, 8.718, 5.724], [1.225, 2.387, 12.427], [10.037, 9.995, 9.394], [7.801, 2.498, 13.506], [2.615, 0.055, 15.343], [0.962, 1.094, 13.406], [7.197, 1.58, 5.565], [6.119, 8.618, 11.375], [3.179, 4.443, 9.196], [7.957, 7.06, 12.034], [8.646, 0.603, 7.558], [3.744, 4.247, 10.665], [1.56, 3.396, 7.152], [2.054, 3.38, 8.697], [2.759, 7.446, 9.248], [3.913, 4.966, 13.071], [1.944, 7.941, 12.072], [3.155, 0.863, 10.981], [3.058, 7.796, 10.863], [7.62, 7.162, 7.864], [9.89, 1.242, 5.322], [4.726, 0.668, 8.648], [5.777, 10.156, 11.118], [2.717, 2.092, 11.901], [8.622, 8.436, 7.861], [0.828, 9.352, 10.062], [7.138, 6.969, 9.42], [3.838, 1.515, 9.679], [5.795, 3.362, 12.038], [9.582, 4.357, 9.104], [0.354, 4.46, 6.873], [0.524, 8.377, 11.356], [4.675, 0.869, 5.388], [4.265, 4.461, 6.557], [1.855, 10.491, 10.57], [3.661, 10.243, 5.993], [2.42, 5.881, 9.153], [8.454, 5.859, 7.279], [1.66, 6.44, 12.673], [5.608, 1.663, 7.725], [6.739, 0.848, 11.704], [6.298, 7.531, 6.977], [2.334, 1.488, 20.792], [6.541, 1.54, 24.675], [3.551, 8.273, 16.722], [5.103, 1.538, 23.15], [6.237, 5.095, 19.497], [10.359, 5.034, 23.145], [6.216, 10.287, 22.863], [8.986, 5.032, 24.614], [3.69, 6.794, 22.67], [10.353, 1.538, 23.147], [10.419, 3.246, 19.127], [5.101, 8.54, 23.155], [3.688, 10.292, 22.667], [7.689, 10.287, 24.248], [8.948, 3.278, 22.662], [3.449, 6.776, 20.538], [7.691, 6.786, 24.248], [7.692, 3.283, 24.246], [10.263, 10.375, 19.125], [10.09, 6.873, 19.14], [3.73, 8.544, 24.627], [0.775, 5.187, 19.293], [7.34, 6.767, 19.044], [8.942, 6.788, 22.663], [3.634, 10.307, 20.516], [8.714, 10.35, 20.489], [1.289, 8.539, 24.675], [10.054, 5.064, 20.984], [2.439, 6.788, 24.252], [8.756, 3.307, 20.435], [6.224, 3.286, 22.854], [10.08, 1.541, 21.033], [7.744, 1.538, 19.939], [3.746, 3.178, 20.533], [0.975, 3.286, 22.855], [6.547, 5.034, 24.675], [0.934, 1.511, 19.433], [2.07, 2.594, 16.277], [4.798, 6.685, 19.0], [2.44, 3.286, 24.249], [2.237, 10.375, 18.639], [2.33, 8.645, 20.654], [0.968, 6.788, 22.862], [4.31, 1.733, 17.059], [0.966, 10.289, 22.861], [8.68, 6.853, 20.597], [2.436, 10.289, 24.251], [8.982, 8.538, 24.618], [7.23, 0.474, 16.572], [6.107, 8.398, 19.248], [3.732, 1.539, 24.624], [3.697, 3.285, 22.666], [3.528, 10.112, 17.1], [6.216, 6.789, 22.864], [1.295, 5.036, 24.675], [10.353, 8.539, 23.147], [5.108, 5.036, 23.151], [7.507, 8.648, 20.779], [2.406, 4.88, 20.463], [10.087, 8.57, 20.978], [8.938, 10.289, 22.661], [4.83, 5.067, 21.056], [4.822, 1.46, 21.046], [6.542, 8.537, 24.678], [3.904, 4.235, 16.981], [9.37, 2.448, 15.498], [1.289, 1.542, 24.676], [7.56, 5.029, 20.978], [0.818, 8.557, 19.274], [4.84, 8.492, 20.961], [3.735, 5.037, 24.62], [8.982, 1.533, 24.62], [2.941, 6.263, 16.94], [4.833, 10.034, 18.831], [10.201, 8.557, 15.862], [7.008, 3.291, 15.788], [2.138, 5.49, 15.004], [2.639, 2.778, 18.65], [10.117, 7.284, 15.072], [7.508, 9.582, 17.054], [8.712, 8.966, 16.232], [2.149, 9.071, 13.219], [8.846, 4.601, 14.497], [6.598, 2.248, 17.808], [6.339, 8.619, 17.014], [7.732, 3.892, 18.716], [5.199, 3.37, 19.157], [0.492, 3.954, 15.657], [1.02, 5.096, 17.337], [7.853, 9.596, 18.569], [9.493, 6.296, 13.108], [3.258, 2.879, 17.186], [2.108, 6.872, 18.943], [0.561, 8.508, 17.098], [8.203, 3.21, 14.867], [0.152, 9.697, 14.901]]}, "structure_after_r2SCAN": {"cell_angstrom": [10.5, 10.5, 30.0], "elements": "Si O O Si Si Si Si O O Si Si O Si O O O O O O Si O O Si O O O O Si O Si O Si O O O O O O Si O O O Si O Si O Si Si O Si O Si Si O O Si O O O O O O O Si O Si O O O O O O O O O Hf Hf Hf O O O Hf O Hf O Hf O Hf Hf Hf O O O Hf O O Hf Hf O O Hf Hf O O O Hf O O Hf O O Hf O O O O O Hf Hf O O Hf O O Hf O O Hf Hf O O O O O O O O O O O Hf O O O Y O P O O O O P O O O Y O O O Y O O Y P O O P O", "tags": "000110000011010101110110011001011111011101001111100011011110010010101010121212222212222122112112112121211122111211212122112212222111211211211122111111111111111111111111", "positions_angstrom": [[0.76, 0.581, 6.016], [4.452, 4.374, 8.181], [8.65, 3.185, 6.905], [4.856, 4.632, 11.741], [9.613, 3.729, 10.628], [4.683, 7.5, 6.715], [5.706, 1.906, 6.108], [0.191, 9.733, 6.722], [2.17, 0.05, 5.363], [8.631, 1.666, 6.315], [6.729, 7.116, 10.988], [5.561, 5.99, 11.239], [9.533, 9.768, 7.865], [1.417, 3.776, 13.249], [4.379, 6.017, 6.102], [0.234, 2.579, 11.133], [1.183, 1.844, 6.941], [1.47, 8.361, 8.904], [8.18, 2.97, 10.882], [1.491, 10.253, 14.14], [5.341, 3.475, 5.843], [5.711, 10.198, 9.458], [7.15, 2.404, 11.989], [3.704, 10.429, 7.618], [3.813, 7.754, 8.071], [4.306, 10.404, 11.685], [9.931, 4.943, 11.574], [9.352, 4.511, 7.508], [2.787, 3.875, 6.205], [2.383, 5.147, 13.422], [4.206, 8.718, 5.724], [1.241, 2.359, 12.381], [10.048, 9.999, 9.383], [7.853, 2.406, 13.469], [2.542, 0.039, 15.282], [0.904, 1.076, 13.344], [7.197, 1.58, 5.565], [6.208, 8.623, 11.362], [3.185, 4.427, 9.203], [7.881, 6.894, 12.044], [8.646, 0.603, 7.558], [3.752, 4.169, 10.661], [1.56, 3.396, 7.152], [2.054, 3.38, 8.697], [2.755, 7.436, 9.237], [3.93, 4.943, 13.05], [1.938, 7.925, 12.038], [3.176, 0.817, 10.98], [3.059, 7.813, 10.834], [7.62, 7.162, 7.864], [9.89, 1.242, 5.322], [4.726, 0.668, 8.648], [5.803, 10.14, 11.088], [2.746, 2.026, 11.925], [8.622, 8.436, 7.861], [0.835, 9.334, 10.038], [7.144, 6.952, 9.411], [3.852, 1.505, 9.69], [5.868, 3.408, 12.043], [9.582, 4.357, 9.104], [0.354, 4.46, 6.873], [0.519, 8.358, 11.321], [4.675, 0.869, 5.388], [4.265, 4.461, 6.557], [1.877, 10.462, 10.537], [3.661, 10.243, 5.993], [2.435, 5.866, 9.168], [8.454, 5.859, 7.279], [1.691, 6.419, 12.619], [5.608, 1.663, 7.725], [6.74, 0.859, 11.644], [6.298, 7.531, 6.977], [2.259, 1.42, 20.667], [6.457, 1.46, 24.538], [3.514, 8.227, 16.603], [5.019, 1.459, 23.012], [6.183, 5.008, 19.362], [10.274, 4.954, 23.008], [6.131, 10.208, 22.726], [8.902, 4.953, 24.476], [3.605, 6.714, 22.533], [10.269, 1.458, 23.009], [10.377, 3.176, 18.988], [5.016, 8.46, 23.018], [3.603, 10.212, 22.53], [7.604, 10.207, 24.11], [8.863, 3.199, 22.525], [3.4, 6.707, 20.409], [7.607, 6.706, 24.111], [7.608, 3.204, 24.108], [10.209, 10.303, 19.008], [10.032, 6.799, 19.01], [3.646, 8.464, 24.49], [0.724, 5.12, 19.176], [7.279, 6.682, 18.917], [8.857, 6.709, 22.526], [3.567, 10.234, 20.384], [8.649, 10.271, 20.354], [1.205, 8.459, 24.537], [9.982, 4.984, 20.847], [2.354, 6.709, 24.115], [8.702, 3.231, 20.299], [6.14, 3.207, 22.717], [10.004, 1.476, 20.892], [7.678, 1.458, 19.791], [3.686, 3.099, 20.398], [0.891, 3.206, 22.717], [6.463, 4.955, 24.538], [0.877, 1.434, 19.298], [2.099, 2.548, 16.125], [4.726, 6.6, 18.836], [2.356, 3.206, 24.112], [2.198, 10.296, 18.533], [2.263, 8.578, 20.549], [0.883, 6.708, 22.724], [4.315, 1.662, 16.931], [0.881, 10.21, 22.724], [8.615, 6.776, 20.46], [2.352, 10.21, 24.114], [8.898, 8.458, 24.481], [7.143, 0.375, 16.408], [6.048, 8.312, 19.102], [3.647, 1.459, 24.487], [3.612, 3.205, 22.529], [3.497, 10.058, 16.996], [6.132, 6.709, 22.727], [1.21, 4.956, 24.538], [10.268, 8.459, 23.01], [5.023, 4.956, 23.014], [7.435, 8.574, 20.631], [2.352, 4.798, 20.323], [10.007, 8.495, 20.846], [8.854, 10.209, 22.524], [4.768, 5.003, 20.913], [4.75, 1.377, 20.908], [6.458, 8.458, 24.54], [3.922, 4.167, 16.877], [9.387, 2.365, 15.488], [1.205, 1.462, 24.539], [7.489, 4.94, 20.847], [0.759, 8.488, 19.168], [4.776, 8.401, 20.812], [3.651, 4.957, 24.482], [8.897, 1.453, 24.483], [2.973, 6.207, 16.883], [4.799, 9.973, 18.71], [10.158, 8.518, 15.764], [7.014, 3.203, 15.725], [2.132, 5.466, 14.948], [2.622, 2.684, 18.51], [10.119, 7.231, 14.994], [7.444, 9.5, 16.914], [8.66, 8.893, 16.1], [2.129, 9.063, 13.173], [8.866, 4.504, 14.46], [6.561, 2.128, 17.728], [6.299, 8.51, 16.883], [7.686, 3.809, 18.588], [5.16, 3.272, 19.049], [0.511, 3.896, 15.578], [1.038, 5.02, 17.242], [7.799, 9.536, 18.424], [9.455, 6.21, 13.102], [3.268, 2.812, 17.061], [2.048, 6.814, 18.842], [0.504, 8.494, 17.004], [8.227, 3.114, 14.838], [0.09, 9.661, 14.799]]}, "notes_on_the_results": {"known_limit": "The melt's height was fixed by an assumed volume for each oxide, mostly near its crystal's, so the added thickness largely repeats that input, and says little about which volumes suit a glass. Also, the blank's own HfO₂ opens about two Si–O–Si bridges a cell, and leaves about four more oxygens on one Si, so a gain in bridges against the blank needn't mean that a layer makes any. "}, "run_times": ["melt and quench of 2 cells with the learned potential PET-MAD, 64 runs (168 atoms): 2,067 to 4,628 s each on 4 vCPUs (AMD EPYC, Intel Xeon).", "r²SCAN relaxation, 128 runs (168 atoms): 126 to 1,154 s each on 16 vCPUs (AMD EPYC, Intel Xeon).", "HSE06 single point, 4 runs (168 atoms): 426 to 1,003 s each on 16 vCPUs (AMD EPYC, Intel Xeon)."]}